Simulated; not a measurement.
{"formula": "La4NiGe2", "space_group": "P2_1/m", "property": "plasma frequency and Fermi velocity", "method": {"name": "r²SCAN", "program": "The DFT code and BoltzTraP2 26.3.1", "known_error": "In our tests on 28 metals, its plasma frequencies missed the measured ones by 13% in the median and were mostly too high, most of all in the magnets Fe and FeSn, at 1.7 and 2.6 times the measured."}, "notes": ["BoltzTraP2 interpolated the bands from 1134 irreducible k-points. The sums over the Fermi surface are at 300 K, without spin–orbit coupling. The plasma frequency is Drude's, unscreened. All electrons are taken to have one mean free path λ, which isn't calculated. Correlations that make electrons heavier are left out."], "values": {"plasma_frequency_eV": 1.44, "rms_fermi_velocity_1e5_m_per_s": 2.21, "resistivity_times_mean_free_path_1e-16_ohm_m2": 56.7, "lowest_plasma_frequency_eV": 1.12, "highest_plasma_frequency_eV": 1.57, "resistivity_times_mean_free_path_along_best_axis_1e-16_ohm_m2": 47.4, "resistivity_times_mean_free_path_along_worst_axis_1e-16_ohm_m2": 79.7}, "structure": {"cell": {"a": 6.641, "b": 6.916, "c": 8.927, "beta": 105.87}, "sites": [["La", "2e", 0.1678, 0.25, 0.0991], ["La", "2e", 0.7669, 0.25, 0.6255], ["La", "4f", 0.3054, 0.0028, 0.7435], ["Ni", "2e", 0.4437, 0.25, 0.3943], ["Ge", "2e", 0.1066, 0.25, 0.4322], ["Ge", "2e", 0.6785, 0.25, 0.9536]], "relaxed_in": "r²SCAN", "starting_structure": "a calculated one from the Alexandria database"}, "ground_state": {"method": "r²SCAN", "program": "dft", "energy_above_hull_meV_per_atom": 89, "magnetic_order": "none"}, "notes_on_the_results": {"notes": ["The plasma frequency is 1.12 eV at 5° from [10−1] and 1.57 across that direction, with a root mean square of 1.44. On their own k-mesh, these sums have 0.46 states per eV and atom at the Fermi level.", "The resistivity times λ is 47.4 × 10⁻¹⁶ Ω m² along b, 51.8 at 20° from [101] and 79.7 at 3° from [10−1], with a harmonic mean of 56.7."]}, "run_times": {"this_property": ["r²SCAN single point with band energies, 7 runs (14 atoms, 120 k-points): from 26 s (bands at 320 k-points) to 2.1 min (bands at 1,134 k-points) on 16 vCPUs, summing to 6.3 min.", "BoltzTraP2, band interpolation and Boltzmann transport, 4 runs (14 atoms): from 2 s (7 bands, 63 irreducible k-points) to 7 s (8 bands, 1,134 irreducible k-points) on 4 vCPUs (AMD EPYC), summing to 15 s.", "Together these used 1.7 vCPU-hours."]}}